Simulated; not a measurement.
{"conductor": "Cu (fcc)", "boundary": "Σ25 (710)[001] symmetric tilt boundary", "disorientation_deg": 16.3, "series": ["The resistance of grain boundaries in Cu (fcc): symmetric tilt about [001]", "The resistance of the Σ25 (710)[001] symmetric tilt boundary in cubic conductors"], "method": "Landauer transmission at zero bias between two semi-infinite perfect crystals, from plane-wave PAW DFT in our DFT code, in r²SCAN, PBEsol and LAK (the meta-GGA of Lebeda, Aschebrock and Kümmel), all on one structure. The junction's potential comes from a slab of 212 atoms, with about 15 Å or more of each crystal, k-points that span 38 Å or more, a Gaussian smearing of 0.1 eV and no search for lower electronic states. The program then solved that slab again with Fermi–Dirac occupations at 300 K, on k-points that it chose for an error of 1% in the resistance (136 inequivalent ones in r²SCAN, where the table of runs counts the first run's). Each crystal's potential comes from a bulk run of its own. The plane waves fade out smoothly around 450 eV in r²SCAN, 360 eV in PBEsol and 570 eV in LAK. The conductance per area, G, is averaged over the electrons' energies at 300 K, with the atoms at rest, and is summed over 603 inequivalent k-points in r²SCAN, which the program refined. With G₁ and G₂ the perfect crystals' ballistic conductances, the specific resistance is 1/G − (1/G₁ + 1/G₂)/2, a formula that takes the arriving electrons' directions to be randomised. 1 fΩ m² is 10⁻¹⁵ Ω m².", "structure_found_by": "The clean boundary is flat, ordered and at 0 K. 5,197 trials on interatomic potentials, ranked by the learned potential PET-MAD, proposed its forms. r²SCAN relaxed the best in a periodic bicrystal, whose boundaries are about 12 Å apart, and this is the lowest that ended soundly, or the simplest that ties with it. It was then set between two perfect crystals at r²SCAN's lattice, which were held at the offset of that bicrystal's grains, and r²SCAN relaxed the 24 Å between them again, in a slab with about 7 Å or more of each.", "tests": "On 15 ordered grain boundaries in 11 conductors, 25 Å of each crystal in the slab changed the resistance by at most 0.5%. Relaxing a region about 10 Å thicker around each of those boundaries changed its resistance by at most 2%. As a second code, SIESTA with TBtrans repeated 200 of our smaller ordered boundaries in PBEsol, on the same structures and by the same formula. Of those, 95 had a guest, and 183 were drawn at random. It gave no result on 2 more. Our DFT code's whole resistance differed from SIESTA's by a median 1.3%, and by at most 20%.", "lab_check": "This method missed its lab check. As a share of what measured polycrystals show for each boundary crossed, which is itself uncertain by up to twofold, the median resistance of clean coincidence boundaries was about 90% in Al, 20% in Cu and 20% in Ni. Against less certain measurements it was about 50% in Au and 80% in Mo. Aluminium's coherent twin resisted 9 times as much as in its one measurement, in each of two programs. Earlier studies by this method missed too, as real boundaries in bulk metals resisted more than the calculated ones.", "doubts": ["Some of these results are doubtful; see the notes after them."], "results": {"r²SCAN": {"specific_resistance_fOhm_m2": 0.0834, "conductance_per_fOhm_m2": 1.026, "perfect_crystal's_ballistic_conductance_per_fOhm_m2": 1.12, "percent_of_channels_reflected": 8.55, "program's_estimate_of_the_k_sum's_error_in_the_conductance_percent": 0.4}, "PBEsol": {"specific_resistance_fOhm_m2": 0.0826, "conductance_per_fOhm_m2": 1.029, "perfect_crystal's_ballistic_conductance_per_fOhm_m2": 1.12, "percent_of_channels_reflected": 8.5, "program's_estimate_of_the_k_sum's_error_in_the_conductance_percent": 0.4}, "LAK": {"specific_resistance_fOhm_m2": 0.0864, "conductance_per_fOhm_m2": 1.02, "perfect_crystal's_ballistic_conductance_per_fOhm_m2": 1.12, "percent_of_channels_reflected": 8.82, "program's_estimate_of_the_k_sum's_error_in_the_conductance_percent": 0.4}}, "range_across_methods_as_percent_of_their_mean": 4.6, "resistivity_that_one_such_boundary_across_a_line_every_10_nm_would_add_uOhm_cm": {"r²SCAN": 0.834, "PBEsol": 0.826, "LAK": 0.864}, "the_boundary": {"about": "In r²SCAN, for the clean boundary in the periodic bicrystal. A bond joins atoms within 3.05 Å. An atom is disturbed if its neighbours lie, as a root mean square, over a tenth of the shortest bond from their places in either grain. The grains are distorted even in their middles, so the bicrystal's two boundaries interact. ", "lattice_constants_A": [3.576, 3.576, 3.576], "energy_J_m2": 0.835, "excess_volume_A3_per_A2": 0.14, "repeat's_area_A2": 45.2, "the_boundary's_plane_is": "a mirror", "disturbed_atoms_per_nm2": 31.0, "net_bonds_missing_per_nm2": 4.4, "shortest_distances_A": {"bicrystal": {"Cu–Cu": 2.32}, "bulk": {"Cu–Cu": 2.53}}}, "its_electrons": {"method": "r²SCAN", "percent_reflected_at_0.15_eV_below_the_Fermi_level_at_it_and_0.15_eV_above": [8.3, 8.6, 9.2], "least_and_most_Bader_charge_e": {"between_the_crystals": {"Cu": [-0.08, 0.12]}, "in_the_lower_crystal": {"Cu": 0.0}}}, "structure": {"repeat_in_the_plane_A": [[3.5757, 0.0, 0.0], [0.0, 12.6418, 0.0]], "lower_crystal": {"fills_the_heights_below_A": -0.433, "vectors_A": [[-3.5757, 0.0, 0.0], [0.0, -12.6418, 0.0], [1.7878, -1.7699, 0.2528]], "atoms_A": [["Cu", 0.0, 6.321, 5.761]]}, "atoms_between_A": [["Cu", 0.0, 10.874, -0.303], ["Cu", 1.788, 9.109, -0.06], ["Cu", 0.0, 7.339, 0.192], ["Cu", 1.788, 5.566, 0.441], ["Cu", 0.0, 3.789, 0.696], ["Cu", 1.788, 2.014, 0.959], ["Cu", 0.0, 0.243, 1.22], ["Cu", 1.788, 11.12, 1.476], ["Cu", 0.0, 9.358, 1.717], ["Cu", 1.788, 7.594, 1.952], ["Cu", 0.0, 5.82, 2.197], ["Cu", 1.788, 4.048, 2.452], ["Cu", 0.0, 2.273, 2.721], ["Cu", 1.788, 0.497, 2.994], ["Cu", 0.0, 11.363, 3.257], ["Cu", 1.788, 9.591, 3.499], ["Cu", 0.0, 7.829, 3.728], ["Cu", 1.788, 6.077, 3.956], ["Cu", 0.0, 4.32, 4.208], ["Cu", 1.788, 2.553, 4.475], ["Cu", 0.0, 0.763, 4.749], ["Cu", 1.788, 11.597, 5.021], ["Cu", 0.0, 9.802, 5.282], ["Cu", 1.788, 8.042, 5.525], ["Cu", 0.0, 6.32, 5.753], ["Cu", 1.788, 4.61, 5.984], ["Cu", 0.0, 2.856, 6.225], ["Cu", 1.788, 1.043, 6.469], ["Cu", 0.0, 11.837, 6.739], ["Cu", 1.788, 10.001, 7.045], ["Cu", 0.0, 8.234, 7.35], ["Cu", 1.788, 6.565, 7.613], ["Cu", 0.0, 4.902, 7.819], ["Cu", 1.788, 3.158, 7.968], ["Cu", 0.0, 1.314, 8.153], ["Cu", 1.788, 12.087, 8.401], ["Cu", 0.0, 10.204, 8.751], ["Cu", 1.788, 8.446, 9.231], ["Cu", 0.0, 6.859, 9.592], ["Cu", 1.788, 5.151, 9.686], ["Cu", 0.0, 3.377, 9.744], ["Cu", 1.788, 1.579, 9.802], ["Cu", 0.0, 12.296, 10.018], ["Cu", 1.788, 10.493, 10.362], ["Cu", 1.788, 12.58, 11.523], ["Cu", 0.0, 1.676, 11.523], ["Cu", 1.788, 3.455, 11.523], ["Cu", 0.0, 5.251, 11.523], ["Cu", 1.788, 7.092, 11.523], ["Cu", 0.0, 8.925, 11.523], ["Cu", 1.788, 10.493, 12.683], ["Cu", 0.0, 12.296, 13.028], ["Cu", 1.788, 1.579, 13.244], ["Cu", 0.0, 3.377, 13.302], ["Cu", 1.788, 5.151, 13.36], ["Cu", 0.0, 6.859, 13.453], ["Cu", 1.788, 8.446, 13.815], ["Cu", 0.0, 10.204, 14.294], ["Cu", 1.788, 12.087, 14.645], ["Cu", 0.0, 1.314, 14.893], ["Cu", 1.788, 3.158, 15.077], ["Cu", 0.0, 4.902, 15.226], ["Cu", 1.788, 6.565, 15.433], ["Cu", 0.0, 8.234, 15.696], ["Cu", 1.788, 10.001, 16.001], ["Cu", 0.0, 11.837, 16.307], ["Cu", 1.788, 1.043, 16.577], ["Cu", 0.0, 2.856, 16.821], ["Cu", 1.788, 4.61, 17.062], ["Cu", 0.0, 6.32, 17.292], ["Cu", 1.788, 8.042, 17.521], ["Cu", 0.0, 9.802, 17.764], ["Cu", 1.788, 11.597, 18.025], ["Cu", 0.0, 0.763, 18.296], ["Cu", 1.788, 2.553, 18.571], ["Cu", 0.0, 4.32, 18.838], ["Cu", 1.788, 6.077, 19.089], ["Cu", 0.0, 7.829, 19.318], ["Cu", 1.788, 9.591, 19.547], ["Cu", 0.0, 11.363, 19.789], ["Cu", 1.788, 0.497, 20.052], ["Cu", 0.0, 2.273, 20.325], ["Cu", 1.788, 4.048, 20.594], ["Cu", 0.0, 5.82, 20.849], ["Cu", 1.788, 7.594, 21.094], ["Cu", 0.0, 9.358, 21.329], ["Cu", 1.788, 11.12, 21.57], ["Cu", 0.0, 0.243, 21.826], ["Cu", 1.788, 2.014, 22.087], ["Cu", 0.0, 3.789, 22.35], ["Cu", 1.788, 5.566, 22.605], ["Cu", 0.0, 7.339, 22.854], ["Cu", 1.788, 9.109, 23.106], ["Cu", 0.0, 10.874, 23.349]], "upper_crystal": {"fills_the_heights_above_A": 23.479, "vectors_A": [[3.5757, 0.0, 0.0], [0.0, 12.6418, 0.0], [-1.7878, 1.7699, 0.2528]], "atoms_A": [["Cu", 0.0, 6.321, 17.284]]}}, "notes_on_the_results": {"doubts": ["Few or none of the search's random starts led straight to this form, so a lower one may well exist."]}, "run_times": ["r²SCAN relaxation between two leads, in our DFT code (150 atoms): 16 s on one H200.", "r²SCAN transmission in our DFT code (212 atoms): 861 s on one H200.", "PBEsol transmission in our DFT code (212 atoms): 305 s on one H200.", "LAK transmission in our DFT code (212 atoms): 1,246 s on one H200."]}